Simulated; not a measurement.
{"material": "amorphous SiO₂/largely crystalline HfO₂ with an oxide layer of 50% Sm and 50% Sr", "family": "dipole layers between amorphous silica and largely crystalline hafnia", "design": {"dopant": "Sm", "codopant": "Sr", "share": 50}, "added_cations_1e14_per_cm2": {"Sm": 3.63, "Sr": 3.63}, "method": "Learned potentials made this structure. NEP89 quenched the two films, and PET-MAD relaxed them, and then, with every mass set to 25 u, melted the middle of the stack at 5000 K, held it at 3200 K for 4.5 ps, cooled it to 1400 K in 9 ps and then to 100 K, and relaxed it. r²SCAN in our DFT code at 500 eV (PAW, Γ point, dipole correction) then relaxed it for up to 12 steps, towards 0.12 eV/Å. Atoms tagged 0 stayed where the potentials put them, and those tagged 2 moved as one body. The undoped stacks' and crystalline oxides' values were calculated beforehand in our DFT code, with the same PAW files. A threshold shift is the vacuum step of a blank, which is the same stack with a layer of HfO₂, less this stack's. The learned potential is poor for open 4f shells, so it melted Y in place of Sm, and only the DFT relaxation tells the two apart. There Sm is trivalent, with its 4f electrons held in the core, so their levels are left out of the gap.", "check_against_measurements": "This method missed its check: for six elements, differences between mean shifts were 0.32 V off, where 0.25 was allowed and predicting no change gives 0.44. That supports a large change's direction, and not its size. The other quantities are unchecked. No measured shift was compared for Sm. Measured with Sr alone, in other stacks: the most negative of five caps of unknown dose (Kirsch et al., Applied Physics Letters, 2008), whose shifts were 0.25 to 0.6 V in size (Sivasubramani et al., VLSI Symposium 2007).", "limits": "There is no silicon channel, gate metal or fixed charge, and the layer was put at the interface by hand. The potentials have no explicit long-range electrostatics. PET-MAD's energies favour large dipoles more than r²SCAN's do, so it probably exaggerates differences between layers. The slab's free faces can set its gap. The melt's height is fixed by an assumed volume for each oxide, which the added thickness mostly repeats.", "note": "This is one small glass. Its step scatters from glass to glass by 0.6 to 1.2 V, depending on the layer, so only the mean of many is a prediction. A state's shares are as our DFT code divides it among the atoms, and another division would give other shares.", "caution": "Some of these results are doubtful; see the notes after them.", "zero_of_the_shifts": "The blank only adds HfO₂ to HfO₂, which should shift nothing, yet its vacuum step lies 0.26 ± 0.05 V from that of the stack with no layer, for an unknown cause. So the zero of these shifts is unsure by about that much, and those from the blank were mostly more negative than the measured ones.", "threshold_shift_of_all_cells_V": {"mean": -0.923, "standard_error": 0.067, "cells": 128, "mean_from_the_stack_with_no_layer": -0.659}, "r2SCAN": {"vacuum_step_hafnia_less_silica_eV": 1.251, "slab_gap_eV": 4.023, "highest_filled_state_shares": {"Si": 0.0, "O": 0.95, "Hf": 0.05, "Sr": 0.0, "Sm": 0.0}, "lowest_empty_state_shares": {"Si": 0.21, "O": 0.67, "Hf": 0.05, "Sr": 0.03, "Sm": 0.05}, "threshold_shift_V": -1.647, "largest_force_left_eV_per_angstrom": 0.087, "dopants": {"Sm": {"effective_coordination_number": 5.23, "oxygen_bond_angstrom": 2.299, "share_of_its_oxygens_on_Si": 0.78, "share_of_its_oxygens_on_Hf": 0.39}, "Sr": {"effective_coordination_number": 5.27, "oxygen_bond_angstrom": 2.527, "share_of_its_oxygens_on_Si": 0.53, "share_of_its_oxygens_on_Hf": 0.63}}, "Si_O_Si_bridges": 38, "oxygens_on_one_Si": 20, "O_O_bonds": 0}, "structure_from_the_learned_potentials": {"cell_angstrom": [10.5, 10.5, 30.0], "elements": "Si O O Si Si Si Si O O Si Si O Si O O O O O O Si O O Si O O O O Si O Si O Si O O O O O O Si O O O Si O Si O Si Si O Si O Si Si O O Si O O O O O O O Si O Si O O O O O O O O O O Hf O O O O O O Hf Hf O Hf Hf Hf Hf O Hf O O Hf Hf Hf O O O O O O Hf Hf O O O O O O O Hf O O Hf O O O O O Hf O Hf O O O O O O O Hf O Hf O Hf Hf O O O Hf O Hf Hf O O O Sr O Sr Sr Sm O Sm O O Sr O O O Sm Sm", "tags": "111001111100101010001101100110101000101010111000011100101001101101110101111211211211111112111211211121221121112122111221211122121221121121112211111111111111111111", "positions_angstrom": [[1.719, 2.113, 13.476], [5.056, 4.978, 10.189], [5.312, 8.074, 11.153], [3.596, 3.694, 6.516], [5.059, 10.08, 8.335], [6.686, 6.64, 13.822], [2.6, 6.575, 11.75], [6.794, 10.482, 13.664], [3.78, 5.608, 12.286], [9.312, 9.151, 16.623], [6.963, 6.134, 8.103], [6.933, 4.547, 8.393], [7.84, 9.305, 13.188], [4.485, 0.013, 5.125], [5.139, 6.887, 14.181], [4.47, 0.942, 7.639], [5.829, 2.567, 9.634], [0.477, 1.61, 7.782], [4.698, 9.013, 7.188], [1.615, 8.083, 6.974], [3.004, 0.718, 16.107], [10.264, 5.853, 9.229], [4.222, 6.594, 6.468], [1.366, 6.349, 12.796], [0.345, 4.41, 11.375], [10.227, 4.294, 7.125], [6.672, 10.283, 8.502], [4.099, 9.106, 11.132], [5.708, 3.696, 12.498], [5.058, 1.201, 6.122], [7.216, 5.362, 14.593], [3.952, 9.093, 5.724], [10.241, 0.12, 9.648], [4.401, 7.62, 5.188], [2.312, 8.982, 5.765], [0.42, 6.954, 6.902], [2.841, 8.158, 11.525], [8.428, 6.353, 7.4], [5.439, 3.992, 8.973], [5.656, 6.439, 7.211], [9.303, 9.933, 13.205], [4.059, 3.789, 8.063], [4.486, 4.302, 11.593], [4.065, 10.452, 11.96], [7.432, 2.361, 10.01], [4.502, 2.638, 5.671], [7.608, 0.792, 7.603], [0.862, 3.185, 7.599], [8.03, 2.126, 8.474], [6.811, 7.527, 11.015], [1.068, 1.528, 12.135], [0.908, 5.012, 9.988], [9.959, 5.845, 7.641], [2.048, 3.235, 6.499], [7.716, 8.748, 11.595], [10.395, 0.1, 8.036], [7.048, 7.02, 9.497], [1.39, 3.783, 9.026], [3.802, 5.15, 5.867], [4.094, 9.742, 9.585], [3.541, 3.062, 11.28], [8.996, 0.065, 7.174], [2.143, 5.988, 10.298], [4.127, 6.201, 15.293], [0.916, 9.347, 7.775], [0.598, 4.933, 12.895], [8.292, 3.494, 10.739], [7.554, 7.97, 14.082], [6.688, 1.162, 6.287], [0.24, 9.199, 15.862], [2.917, 7.122, 7.383], [6.94, 6.326, 12.165], [3.735, 10.432, 20.786], [9.614, 2.485, 19.711], [7.164, 9.863, 18.633], [6.756, 0.275, 24.875], [5.414, 6.892, 20.202], [2.204, 10.073, 18.287], [8.686, 6.052, 23.235], [5.718, 4.556, 18.444], [9.617, 4.488, 17.064], [9.95, 4.011, 22.494], [4.878, 6.467, 16.759], [8.574, 1.015, 18.768], [8.456, 8.393, 19.276], [6.525, 8.515, 21.008], [0.305, 3.973, 18.639], [2.588, 8.544, 19.662], [0.228, 2.338, 21.516], [5.283, 5.852, 23.744], [9.041, 7.539, 21.059], [5.614, 2.317, 22.002], [10.35, 5.395, 19.9], [3.596, 9.443, 23.703], [5.729, 10.178, 20.052], [10.335, 5.96, 21.844], [7.622, 7.63, 22.529], [2.671, 7.165, 18.254], [8.361, 2.478, 14.139], [9.738, 9.968, 18.004], [6.668, 4.853, 24.719], [1.794, 4.754, 17.523], [0.388, 7.552, 22.999], [5.516, 9.894, 23.684], [2.732, 1.416, 19.215], [6.175, 6.126, 21.927], [7.43, 2.718, 22.785], [4.264, 2.622, 20.48], [0.938, 1.598, 14.822], [3.575, 7.699, 21.337], [2.007, 2.515, 22.62], [0.791, 8.369, 20.35], [2.76, 0.586, 22.447], [6.081, 7.922, 23.855], [9.013, 7.69, 17.306], [7.581, 1.166, 15.484], [3.91, 4.566, 15.408], [6.401, 0.307, 22.067], [4.642, 4.138, 22.721], [3.309, 2.032, 13.744], [3.529, 6.583, 24.247], [2.973, 4.196, 21.514], [6.742, 1.721, 20.079], [1.06, 0.487, 16.64], [8.564, 9.309, 23.146], [9.908, 0.843, 22.59], [9.741, 5.009, 13.727], [8.92, 2.439, 24.824], [7.124, 1.942, 17.411], [1.856, 5.678, 22.212], [4.476, 1.329, 23.271], [5.639, 2.596, 18.621], [4.671, 0.753, 18.542], [8.198, 0.967, 23.705], [3.859, 5.394, 20.017], [10.223, 9.334, 21.848], [8.322, 4.094, 23.92], [8.987, 10.156, 20.349], [1.421, 0.832, 20.711], [4.752, 8.549, 19.151], [2.479, 7.71, 23.002], [1.474, 9.642, 22.751], [3.88, 2.484, 15.677], [3.687, 5.222, 17.99], [9.427, 1.501, 16.551], [1.381, 3.741, 13.693], [2.83, 7.117, 15.298], [2.496, 1.419, 10.112], [7.084, 6.916, 19.099], [4.154, 9.024, 16.808], [0.869, 6.79, 16.567], [10.033, 3.293, 15.341], [5.64, 1.869, 15.127], [5.37, 1.46, 12.75], [8.009, 9.77, 15.931], [1.19, 2.012, 17.933], [7.39, 5.668, 17.076], [7.379, 1.168, 11.116], [3.775, 2.998, 17.71], [1.723, 3.336, 20.128], [7.856, 4.178, 12.756], [9.546, 0.718, 11.574]]}, "structure_after_r2SCAN": {"cell_angstrom": [10.5, 10.5, 30.0], "elements": "Si O O Si Si Si Si O O Si Si O Si O O O O O O Si O O Si O O O O Si O Si O Si O O O O O O Si O O O Si O Si O Si Si O Si O Si Si O O Si O O O O O O O Si O Si O O O O O O O O O O Hf O O O O O O Hf Hf O Hf Hf Hf Hf O Hf O O Hf Hf Hf O O O O O O Hf Hf O O O O O O O Hf O O Hf O O O O O Hf O Hf O O O O O O O Hf O Hf O Hf Hf O O O Hf O Hf Hf O O O Sr O Sr Sr Sm O Sm O O Sr O O O Sm Sm", "tags": "111001111100101010001101100110101000101010111000011100101001101101110101111211211211111112111211211121221121112122111221211122121221121121112211111111111111111111", "positions_angstrom": [[1.883, 2.204, 13.517], [5.071, 5.023, 10.152], [5.369, 8.159, 11.147], [3.596, 3.694, 6.516], [5.059, 10.08, 8.335], [6.715, 6.638, 13.856], [2.642, 6.629, 11.697], [6.992, 10.474, 13.683], [3.851, 5.716, 12.244], [9.467, 9.213, 16.707], [6.963, 6.134, 8.103], [6.933, 4.547, 8.393], [7.974, 9.246, 13.232], [4.485, 0.013, 5.125], [5.18, 6.914, 14.22], [4.47, 0.942, 7.639], [5.839, 2.58, 9.639], [0.477, 1.61, 7.782], [4.698, 9.013, 7.188], [1.615, 8.083, 6.974], [3.186, 0.727, 16.15], [10.27, 5.848, 9.226], [4.222, 6.594, 6.468], [1.427, 6.435, 12.754], [0.346, 4.472, 11.408], [10.227, 4.294, 7.125], [6.672, 10.283, 8.502], [4.13, 9.154, 11.125], [5.758, 3.765, 12.447], [5.058, 1.201, 6.122], [7.258, 5.364, 14.624], [3.952, 9.093, 5.724], [10.252, 0.132, 9.646], [4.401, 7.62, 5.188], [2.312, 8.982, 5.765], [0.42, 6.954, 6.902], [2.864, 8.206, 11.446], [8.428, 6.353, 7.4], [5.442, 3.999, 8.974], [5.656, 6.439, 7.211], [9.471, 9.789, 13.23], [4.059, 3.789, 8.063], [4.519, 4.377, 11.582], [4.08, 10.507, 11.938], [7.453, 2.38, 10.002], [4.502, 2.638, 5.671], [7.608, 0.792, 7.603], [0.862, 3.185, 7.599], [8.03, 2.126, 8.474], [6.846, 7.55, 11.032], [1.203, 1.587, 12.2], [0.919, 5.018, 9.997], [9.959, 5.845, 7.641], [2.048, 3.235, 6.499], [7.798, 8.731, 11.619], [10.395, 0.1, 8.036], [7.054, 7.022, 9.504], [1.39, 3.783, 9.026], [3.802, 5.15, 5.867], [4.096, 9.762, 9.573], [3.518, 3.188, 11.264], [8.996, 0.065, 7.174], [2.16, 5.999, 10.267], [4.198, 6.204, 15.351], [0.916, 9.347, 7.775], [0.69, 5.016, 12.918], [8.362, 3.51, 10.652], [7.623, 7.94, 14.126], [6.688, 1.162, 6.287], [0.398, 9.255, 15.952], [2.917, 7.122, 7.383], [6.938, 6.358, 12.184], [3.88, 10.435, 20.85], [9.786, 2.516, 19.811], [7.321, 9.891, 18.732], [6.921, 0.303, 24.956], [5.579, 6.918, 20.284], [2.362, 10.121, 18.344], [8.851, 6.079, 23.315], [5.857, 4.6, 18.514], [9.712, 4.563, 17.233], [10.115, 4.039, 22.574], [4.984, 6.476, 16.796], [8.707, 1.055, 18.913], [8.623, 8.431, 19.366], [6.674, 8.542, 21.095], [0.444, 4.012, 18.759], [2.752, 8.612, 19.762], [0.393, 2.37, 21.624], [5.449, 5.879, 23.825], [9.21, 7.572, 21.148], [5.773, 2.365, 22.096], [10.536, 5.442, 20.002], [3.762, 9.471, 23.783], [5.88, 10.203, 20.145], [10.497, 5.989, 21.952], [7.788, 7.657, 22.609], [2.846, 7.207, 18.366], [8.531, 2.457, 14.134], [9.873, 10.043, 18.078], [6.833, 4.881, 24.799], [1.926, 4.779, 17.599], [0.553, 7.58, 23.079], [5.681, 9.922, 23.765], [2.884, 1.472, 19.291], [6.33, 6.156, 21.998], [7.595, 2.746, 22.866], [4.427, 2.636, 20.564], [1.152, 1.69, 14.888], [3.725, 7.726, 21.406], [2.173, 2.542, 22.7], [0.927, 8.444, 20.377], [2.925, 0.614, 22.528], [6.247, 7.95, 23.935], [9.166, 7.754, 17.391], [7.761, 1.195, 15.567], [4.023, 4.569, 15.423], [6.567, 0.335, 22.148], [4.807, 4.166, 22.802], [3.467, 2.114, 13.782], [3.695, 6.611, 24.327], [3.136, 4.23, 21.598], [6.922, 1.762, 20.15], [1.239, 0.532, 16.707], [8.73, 9.337, 23.227], [10.074, 0.871, 22.67], [9.864, 5.114, 13.79], [9.086, 2.466, 24.905], [7.28, 1.973, 17.483], [2.022, 5.705, 22.293], [4.642, 1.357, 23.352], [5.799, 2.632, 18.701], [4.832, 0.8, 18.624], [8.363, 0.995, 23.786], [4.02, 5.411, 20.105], [10.389, 9.365, 21.943], [8.488, 4.122, 24.0], [9.142, 10.2, 20.442], [1.599, 0.883, 20.791], [4.918, 8.585, 19.226], [2.645, 7.738, 23.083], [1.64, 9.669, 22.831], [4.037, 2.499, 15.745], [3.817, 5.261, 18.082], [9.571, 1.527, 16.557], [1.525, 3.834, 13.666], [2.884, 7.086, 15.384], [2.552, 1.462, 10.172], [7.251, 6.959, 19.18], [4.314, 9.054, 16.906], [1.0, 6.857, 16.761], [10.219, 3.409, 15.449], [5.796, 1.878, 15.187], [5.518, 1.468, 12.786], [8.163, 9.791, 15.976], [1.341, 2.059, 17.976], [7.504, 5.741, 17.143], [7.395, 1.212, 11.127], [3.94, 3.034, 17.768], [1.896, 3.369, 20.197], [7.996, 4.196, 12.752], [9.623, 0.754, 11.676]]}, "notes_on_the_results": {"known_limit": "Where our DFT code holds a lanthanide's 4f shell in the core, it uses pslibrary's PAW files with an added f projector. That projector was set by agreement with VASP, so a repeat in VASP isn't wholly independent. "}, "run_times": ["melt and quench of 2 cells with the learned potential PET-MAD, 64 runs (162 atoms): 2,085 to 5,682 s each on 4 vCPUs (AMD EPYC, Intel Xeon).", "r²SCAN relaxation in our DFT code, 128 runs (162 atoms): 158 to 825 s each on 16 vCPUs (AMD EPYC, Intel Xeon).", "HSE06 single point in our DFT code, 4 runs (162 atoms): 717 to 1,024 s each on 16 vCPUs (Intel Xeon)."]}